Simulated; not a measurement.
{"material": "TiCu on Si(001)", "family": "metallic compounds on silicon and germanium", "design": {"semiconductor": "Si", "face": "(001)", "contact": "TiCu"}, "name": "TiCu on Si(001)", "semiconductor": "Si", "semiconductor_face": "(001)", "contact": "TiCu", "contact_structure": "relaxed from COD 1524654", "contact_space_group": "P4/nmm", "spin": "none, so any magnetic order is left out", "terminating_element": null, "segregated_element": null, "method": "Periodic cells of alternating semiconductor and contact, each with two interfaces and its own orientation of the contact, which takes the strain. The learned potential PET-MAD chose each cell's endings and arrangement. Our DFT code then relaxed all but the semiconductor's middle in r²SCAN (PAW, 480 eV). A barrier joins r²SCAN's Fermi level to the bulk's HSE06 band edges through the electrostatic potential in that middle, with spin–orbit coupling in the valence edge. It and the interface energy are means of the cell's two interfaces. The interface energy is against the bulk semiconductor and the strained contact, whose strain energy is the learned potential's, at the chemical potentials given, and against the pure element for any added atoms. A relaxation has settled once its forces are under 0.12 eV/Å and the next step promises under 0.03 eV, or once they are under 0.35 eV/Å and two steps have gained under 0.03 eV.", "check_against_measurements": {"summary": "This method failed its comparison with measurements on such contacts. Against published barriers of 12 compound contacts on Si and Ge, half of them sputtered nitrides and most with one reading, it was 0.30 eV off (root mean square). The difference between two contacts was 0.36 eV off, which is worse than the 0.26 eV of predicting none, and had the right sign in only 7 of 18 pairs that differ by 0.2 eV or more. Three of the nitrides, including the worst miss, had an amorphous layer at the interface, which the calculation lacks, but it fails without them too. SiGe and interface energies are unchecked. So these values are this method's, and aren't known to be a real contact's.", "properties": {}}, "notes": ["every interface is clean and at 0 K; the search lets the outer 3 to 4 Å of each crystal mix, which for a reactive metal can take up most or all of the contact, as that may be only 11 Å thick", "the search is short and can miss the lowest arrangement, and the barriers have no image lowering or band bending", "the k-mesh is shifted to leave out the zone's centre, so states at a band's very edge aren't sampled; a negative barrier means that the Fermi level lies in the band, and its size is rough", "VASP supplied the band edges' small steps from the k-mesh to the true extrema, and the spin–orbit shift"], "caution": "Some of these results are doubtful; see the notes after them.", "electron_barrier_eV": 0.27, "hole_barrier_eV": 0.85, "hse06_band_gap_eV": 1.12, "interface_energy_J_per_m2": -0.38, "values_are": "means over the cells", "cells_without_a_result": 0, "barrier_standard_error_eV": 0.14, "barrier_standard_error_is": "from the 0.14 eV by which such a contact's cells usually scatter", "chemical_potentials_against_the_elements_eV": {"Si": 0.0, "Ti": -0.15, "Cu": -0.15}, "cells": [{"contact_face": "(001)", "contact_strains_percent": [-1.9, -1.9], "area_angstrom2": 74.0, "formula": "Cu33Si89Ti50", "electron_barrier_eV": 0.27, "hole_barrier_eV": 0.85, "interface_energy_J_per_m2": -0.38, "rough_electron_barriers_at_the_semiconductors_upper_and_lower_faces_from_the_field_in_its_middle_eV": [0.18, 0.36], "depth_of_the_deepest_atom_whose_bonding_differs_from_the_bulks_angstrom": 4.1, "k_mesh": [4, 4, 1], "largest_force_eV_per_angstrom": 0.062, "relaxation_settled": true, "thickest_mixed_layer_angstrom": 3.7, "contact_atoms": 83, "contact_atoms_over_3.6_angstrom_from_the_semiconductors": 42, "structure_from_the_learned_potential": {"lattice_angstrom": [[3.846, 7.693, 0.0], [-7.693, 3.846, 0.0], [-3.722, 0.732, 38.826]], "species": ["Cu", "Cu", "Cu", "Cu", "Cu", "Cu", "Cu", "Cu", "Ti", "Ti", "Ti", "Ti", "Ti", "Ti", "Ti", "Ti", "Si", "Ti", "Si", "Ti", "Si", "Ti", "Ti", "Ti", "Ti", "Ti", "Ti", "Si", "Si", "Si", "Si", "Si", "Ti", "Si", "Si", "Si", "Si", "Si", "Si", "Si", "Si", "Si", "Si", "Si", "Si", "Si", "Si", "Si", "Si", "Si", "Si", "Si", "Si", "Si", "Si", "Si", "Si", "Si", "Si", "Si", "Si", "Si", "Si", "Si", "Si", "Si", "Si", "Si", "Si", "Si", "Si", "Si", "Si", "Si", "Si", "Si", "Si", "Si", "Si", "Si", "Si", "Si", "Si", "Si", "Si", "Si", "Si", "Si", "Si", "Si", "Si", "Si", "Si", "Si", "Si", "Si", "Si", "Si", "Si", "Si", "Si", "Si", "Si", "Si", "Ti", "Si", "Si", "Si", "Si", "Si", "Cu", "Ti", "Ti", "Ti", "Ti", "Si", "Ti", "Ti", "Si", "Ti", "Ti", "Si", "Si", "Si", "Ti", "Ti", "Ti", "Ti", "Ti", "Ti", "Ti", "Ti", "Cu", "Cu", "Cu", "Cu", "Cu", "Cu", "Cu", "Cu", "Cu", "Cu", "Cu", "Cu", "Cu", "Cu", "Cu", "Cu", "Ti", "Ti", "Ti", "Ti", "Ti", "Ti", "Ti", "Ti", "Ti", "Ti", "Ti", "Ti", "Ti", "Ti", "Ti", "Ti", "Cu", "Cu", "Cu", "Cu", "Cu", "Cu", "Cu", "Cu"], "cartesian_positions_angstrom": [[-5.388, 8.116, -15.738], [-7.291, 4.257, -15.74], [-1.264, 6.751, -15.709], [-0.481, 3.364, -15.647], [-2.292, 9.247, -15.665], [-4.319, 5.364, -15.634], [1.387, 7.375, -15.639], [-3.282, 2.566, -15.527], [-2.162, 4.787, -14.448], [-6.297, 6.236, -14.315], [0.486, 5.477, -14.204], [-3.265, 7.427, -14.193], [-4.462, 9.922, -14.178], [-5.612, 3.437, -14.014], [-1.252, 1.277, -13.975], [-0.421, 8.334, -13.724], [-3.154, 2.861, -13.116], [-4.096, 5.419, -12.724], [-5.458, 7.943, -12.664], [-0.492, 3.712, -12.347], [-3.843, 11.264, -12.118], [-1.638, 6.2, -11.858], [1.447, 6.445, -11.74], [-6.323, 5.582, -11.562], [-3.296, 8.73, -11.397], [-5.127, 3.003, -11.383], [-1.943, 1.489, -11.237], [-0.494, 8.24, -11.151], [-2.778, 4.015, -11.012], [-3.934, 6.395, -10.367], [-0.043, 5.208, -10.016], [-0.098, 2.815, -9.893], [-3.852, 11.493, -9.56], [-3.736, 2.26, -9.51], [2.192, 5.627, -9.153], [-2.136, 9.59, -8.953], [-5.759, 5.786, -8.915], [-2.03, 5.779, -8.88], [-1.753, 1.863, -8.516], [-5.732, 7.719, -7.537], [-5.854, 3.844, -7.502], [-1.933, 7.702, -7.525], [1.986, 7.47, -7.469], [-1.947, 3.918, -7.395], [0.001, 7.675, -6.164], [-3.903, 3.844, -6.118], [-3.836, 7.698, -6.132], [-7.699, 3.833, -6.071], [0.035, 3.876, -6.127], [0.0, 9.616, -4.76], [-3.846, 5.77, -4.76], [-3.846, 9.616, -4.76], [0.0, 1.923, -4.76], [0.0, 5.77, -4.76], [1.923, 5.77, -3.4], [-1.923, 1.923, -3.4], [-1.923, 5.77, -3.4], [-1.923, 9.616, -3.4], [-5.77, 5.77, -3.4], [1.923, 7.693, -2.04], [-1.923, 3.846, -2.04], [-1.923, 7.693, -2.04], [-5.77, 3.846, -2.04], [-5.77, 7.693, -2.04], [-3.846, 7.693, -0.68], [-7.693, 3.846, -0.68], [0.0, 3.846, -0.68], [0.0, 7.693, -0.68], [-3.846, 3.846, -0.68], [-3.846, 9.616, 0.68], [0.0, 1.923, 0.68], [0.0, 5.77, 0.68], [0.0, 9.616, 0.68], [-3.846, 5.77, 0.68], [-1.923, 5.77, 2.04], [-1.923, 9.616, 2.04], [-5.77, 5.77, 2.04], [1.923, 5.77, 2.04], [-1.923, 1.923, 2.04], [-1.923, 7.693, 3.4], [-5.77, 3.846, 3.4], [-5.77, 7.693, 3.4], [1.923, 7.693, 3.4], [-1.923, 3.846, 3.4], [0.0, 3.846, 4.76], [0.0, 7.693, 4.76], [-3.846, 3.846, 4.76], [-3.846, 7.693, 4.76], [-3.846, 11.539, 4.76], [0.074, 5.773, 6.124], [-0.011, 9.623, 6.096], [-3.863, 5.756, 6.119], [-3.881, 9.634, 6.158], [-0.039, 1.908, 6.108], [-1.87, 5.749, 7.394], [-5.829, 5.703, 7.436], [-1.917, 9.726, 7.453], [-1.976, 1.848, 7.495], [1.936, 5.829, 7.628], [-1.839, 7.749, 8.662], [-5.726, 7.609, 8.781], [-1.831, 3.82, 8.765], [-5.899, 3.866, 8.945], [1.882, 7.769, 9.096], [-3.889, 2.23, 9.738], [-3.695, 6.972, 9.81], [0.02, 3.684, 10.142], [-3.415, 4.748, 10.265], [-0.212, 7.409, 10.305], [-3.878, 10.981, 10.594], [-1.24, 5.438, 11.007], [1.676, 5.715, 11.024], [-2.547, 8.747, 11.238], [-5.601, 6.991, 11.411], [-5.378, 3.92, 11.431], [0.044, 1.681, 11.631], [1.681, 8.316, 11.804], [-2.237, 3.376, 12.252], [-0.56, 9.623, 12.569], [-3.397, 6.153, 12.657], [-0.437, 7.002, 12.821], [-4.403, 8.676, 12.9], [0.392, 4.434, 12.934], [-5.851, 5.314, 13.371], [-3.553, 11.001, 13.383], [-0.402, 2.297, 14.23], [-2.272, 8.22, 14.297], [1.619, 6.213, 14.385], [-4.09, 3.889, 14.379], [-1.477, 5.13, 14.465], [0.799, 8.872, 14.491], [-5.262, 7.241, 14.702], [-6.118, 4.986, 15.767], [2.835, 7.991, 15.815], [-4.05, 9.303, 15.834], [-0.458, 7.031, 15.834], [-3.338, 6.12, 15.825], [-1.383, 9.952, 15.907], [0.448, 4.315, 15.951], [-2.173, 3.148, 15.962], [-0.218, 2.254, 17.126], [-3.116, 10.995, 17.301], [-4.153, 4.168, 17.135], [0.645, 8.897, 17.118], [1.58, 6.192, 17.107], [-5.174, 7.196, 17.202], [-2.346, 7.998, 17.125], [-1.467, 5.184, 17.205], [-2.262, 3.182, 18.642], [2.558, 8.063, 18.62], [-6.042, 5.224, 18.636], [-1.259, 9.916, 18.637], [-0.381, 7.047, 18.631], [0.586, 4.246, 18.64], [-4.181, 9.063, 18.645], [-3.27, 6.136, 18.672], [-0.323, 2.287, 20.379], [-3.168, 11.02, 20.363], [-4.174, 4.177, 20.395], [0.607, 8.929, 20.384], [1.57, 6.15, 20.402], [-5.143, 7.178, 20.401], [-2.271, 8.033, 20.418], [-1.352, 5.113, 20.391], [-2.304, 3.085, 21.837], [2.609, 8.056, 21.899], [-6.036, 5.274, 21.845], [-1.334, 9.966, 21.882], [-0.42, 6.943, 21.911], [0.597, 4.201, 21.902], [-4.074, 9.243, 21.818], [-3.295, 6.102, 21.908]]}, "structure_relaxed_in_r2scan": {"lattice_angstrom": [[3.846, 7.693, 0.0], [-7.693, 3.846, 0.0], [-3.715, 0.753, 38.829]], "species": ["Cu", "Cu", "Cu", "Cu", "Cu", "Cu", "Cu", "Cu", "Ti", "Ti", "Ti", "Ti", "Ti", "Ti", "Ti", "Ti", "Si", "Ti", "Si", "Ti", "Si", "Ti", "Ti", "Ti", "Ti", "Ti", "Ti", "Si", "Si", "Si", "Si", "Si", "Ti", "Si", "Si", "Si", "Si", "Si", "Si", "Si", "Si", "Si", "Si", "Si", "Si", "Si", "Si", "Si", "Si", "Si", "Si", "Si", "Si", "Si", "Si", "Si", "Si", "Si", "Si", "Si", "Si", "Si", "Si", "Si", "Si", "Si", "Si", "Si", "Si", "Si", "Si", "Si", "Si", "Si", "Si", "Si", "Si", "Si", "Si", "Si", "Si", "Si", "Si", "Si", "Si", "Si", "Si", "Si", "Si", "Si", "Si", "Si", "Si", "Si", "Si", "Si", "Si", "Si", "Si", "Si", "Si", "Si", "Si", "Si", "Ti", "Si", "Si", "Si", "Si", "Si", "Cu", "Ti", "Ti", "Ti", "Ti", "Si", "Ti", "Ti", "Si", "Ti", "Ti", "Si", "Si", "Si", "Ti", "Ti", "Ti", "Ti", "Ti", "Ti", "Ti", "Ti", "Cu", "Cu", "Cu", "Cu", "Cu", "Cu", "Cu", "Cu", "Cu", "Cu", "Cu", "Cu", "Cu", "Cu", "Cu", "Cu", "Ti", "Ti", "Ti", "Ti", "Ti", "Ti", "Ti", "Ti", "Ti", "Ti", "Ti", "Ti", "Ti", "Ti", "Ti", "Ti", "Cu", "Cu", "Cu", "Cu", "Cu", "Cu", "Cu", "Cu"], "cartesian_positions_angstrom": [[-5.371, 8.132, -15.691], [-7.297, 4.273, -15.754], [-1.292, 6.646, -15.731], [-0.461, 3.4, -15.668], [-2.316, 9.252, -15.688], [-4.327, 5.366, -15.646], [1.407, 7.359, -15.661], [-3.336, 2.53, -15.54], [-2.204, 4.709, -14.449], [-6.318, 6.204, -14.335], [0.469, 5.48, -14.208], [-3.238, 7.412, -14.236], [-4.435, 9.981, -14.186], [-5.584, 3.44, -14.042], [-1.288, 1.323, -14.031], [-0.432, 8.314, -13.807], [-3.202, 2.814, -13.1], [-4.085, 5.435, -12.743], [-5.419, 7.986, -12.784], [-0.488, 3.696, -12.361], [-3.812, 11.326, -12.133], [-1.568, 6.185, -12.0], [1.466, 6.459, -11.741], [-6.246, 5.648, -11.569], [-3.206, 8.699, -11.525], [-5.126, 3.05, -11.33], [-1.919, 1.503, -11.239], [-0.475, 8.248, -11.199], [-2.77, 4.025, -11.049], [-3.841, 6.366, -10.355], [-0.068, 5.216, -10.038], [-0.078, 2.814, -9.893], [-3.829, 11.497, -9.604], [-3.727, 2.198, -9.506], [2.144, 5.709, -9.114], [-2.144, 9.571, -8.963], [-5.746, 5.75, -8.935], [-2.032, 5.737, -8.857], [-1.728, 1.848, -8.505], [-5.72, 7.716, -7.571], [-5.849, 3.811, -7.487], [-1.939, 7.688, -7.532], [1.965, 7.458, -7.432], [-1.937, 3.895, -7.368], [-0.016, 7.688, -6.154], [-3.906, 3.843, -6.112], [-3.842, 7.694, -6.135], [-7.698, 3.83, -6.066], [0.062, 3.875, -6.129], [0.0, 9.616, -4.76], [-3.846, 5.77, -4.76], [-3.846, 9.616, -4.76], [0.0, 1.923, -4.76], [0.0, 5.77, -4.76], [1.923, 5.77, -3.4], [-1.923, 1.923, -3.4], [-1.923, 5.77, -3.4], [-1.923, 9.616, -3.4], [-5.77, 5.77, -3.4], [1.923, 7.693, -2.04], [-1.923, 3.846, -2.04], [-1.923, 7.693, -2.04], [-5.77, 3.846, -2.04], [-5.77, 7.693, -2.04], [-3.846, 7.693, -0.68], [-7.693, 3.846, -0.68], [0.0, 3.846, -0.68], [0.0, 7.693, -0.68], [-3.846, 3.846, -0.68], [-3.846, 9.616, 0.68], [0.0, 1.923, 0.68], [0.0, 5.77, 0.68], [0.0, 9.616, 0.68], [-3.846, 5.77, 0.68], [-1.923, 5.77, 2.04], [-1.923, 9.616, 2.04], [-5.77, 5.77, 2.04], [1.923, 5.77, 2.04], [-1.923, 1.923, 2.04], [-1.923, 7.693, 3.4], [-5.77, 3.846, 3.4], [-5.77, 7.693, 3.4], [1.923, 7.693, 3.4], [-1.923, 3.846, 3.4], [0.0, 3.846, 4.76], [0.0, 7.693, 4.76], [-3.846, 3.846, 4.76], [-3.846, 7.693, 4.76], [-3.846, 11.539, 4.76], [0.084, 5.778, 6.129], [-0.015, 9.622, 6.088], [-3.875, 5.752, 6.129], [-3.891, 9.629, 6.144], [-0.027, 1.911, 6.111], [-1.87, 5.775, 7.388], [-5.836, 5.692, 7.489], [-1.935, 9.713, 7.43], [-1.967, 1.835, 7.463], [1.955, 5.828, 7.646], [-1.86, 7.759, 8.693], [-5.681, 7.605, 8.825], [-1.774, 3.822, 8.722], [-5.929, 3.81, 8.952], [1.884, 7.784, 9.112], [-3.836, 2.186, 9.664], [-3.694, 6.883, 9.891], [0.026, 3.689, 10.179], [-3.334, 4.662, 10.281], [-0.202, 7.355, 10.279], [-3.879, 11.006, 10.602], [-1.234, 5.442, 11.07], [1.725, 5.734, 11.067], [-2.516, 8.772, 11.196], [-5.634, 7.018, 11.489], [-5.348, 3.867, 11.42], [0.04, 1.691, 11.676], [1.656, 8.37, 11.718], [-2.246, 3.367, 12.358], [-0.592, 9.623, 12.645], [-3.384, 6.141, 12.654], [-0.414, 7.048, 12.828], [-4.315, 8.68, 12.906], [0.3, 4.432, 12.885], [-5.881, 5.283, 13.342], [-3.659, 11.049, 13.368], [-0.382, 2.303, 14.259], [-2.233, 8.204, 14.337], [1.595, 6.147, 14.356], [-4.095, 3.929, 14.394], [-1.472, 5.166, 14.468], [0.85, 8.881, 14.493], [-5.246, 7.21, 14.675], [-6.149, 4.975, 15.753], [2.798, 7.959, 15.804], [-4.067, 9.271, 15.806], [-0.396, 7.051, 15.825], [-3.315, 6.153, 15.831], [-1.377, 9.98, 15.905], [0.466, 4.284, 15.927], [-2.187, 3.193, 15.951], [-0.254, 2.24, 17.105], [-3.153, 10.968, 17.264], [-4.17, 4.21, 17.129], [0.632, 8.95, 17.119], [1.584, 6.151, 17.097], [-5.182, 7.154, 17.188], [-2.313, 8.015, 17.116], [-1.417, 5.211, 17.184], [-2.264, 3.222, 18.643], [2.54, 8.062, 18.613], [-6.072, 5.202, 18.633], [-1.274, 9.947, 18.637], [-0.364, 7.069, 18.626], [0.581, 4.233, 18.626], [-4.185, 9.038, 18.627], [-3.248, 6.141, 18.663], [-0.338, 2.285, 20.365], [-3.202, 10.988, 20.359], [-4.178, 4.189, 20.38], [0.609, 8.967, 20.373], [1.579, 6.145, 20.379], [-5.152, 7.15, 20.381], [-2.267, 8.056, 20.401], [-1.329, 5.138, 20.389], [-2.291, 3.138, 21.835], [2.594, 8.079, 21.906], [-6.081, 5.222, 21.83], [-1.336, 10.008, 21.903], [-0.405, 6.97, 21.907], [0.594, 4.202, 21.889], [-4.105, 9.195, 21.85], [-3.253, 6.108, 21.886]]}}], "notes_on_the_results": {"notes": ["the chemical potentials given are in the middle of the range that the two crystals allow; the search could add or remove atoms at those, as if from a reservoir, and the interface energy includes what that gained; had the two crystals been their only source, with pure elements left over, the same cells would give about −0.1 J/m², or less if those elements reacted in turn", "in its cell the two crystals have mixed, so the interface isn't abrupt: the barrier there is that of the mixed layer found, and not of the contact's own crystal and face, and the interface energy includes the heat of that reaction, as far as this thin cell and short search let it go"]}, "run_times": ["structure search with the learned potential PET-MAD, 3 runs (152 to 184 atoms): 570 to 1,321 s each on 16 vCPUs (AMD EPYC).", "r²SCAN relaxation in our DFT code (172 atoms): 181 s on 16 vCPUs (AMD EPYC).", "r²SCAN single point in our DFT code (172 atoms): 1,313 s on 16 vCPUs (AMD EPYC)."]}